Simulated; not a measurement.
{"material": "RhIn on Ga₂AsP(001)", "family": "metallic compounds on III–V and II–VI semiconductors", "design": {"semiconductor": "Ga2AsP", "face": "(001)", "contact": "RhIn"}, "name": "RhIn on Ga₂AsP(001)", "semiconductor": "Ga2AsP", "semiconductor_face": "(001)", "contact": "RhIn", "contact_structure": "relaxed from COD 1539275", "contact_space_group": "Pm-3m", "spin": "none, so any magnetic order is left out", "terminating_element": null, "segregated_element": null, "method": "Periodic cells of alternating semiconductor and contact, each with two interfaces and its own orientation of the contact, which takes the strain. The learned potential PET-MAD chose each cell's endings and arrangement. Our DFT code then relaxed all but the semiconductor's middle in r²SCAN (PAW, 480 eV). A barrier joins r²SCAN's Fermi level to the bulk's HSE06 band edges through the electrostatic potential in that middle, with spin–orbit coupling in the valence edge. It and the interface energy are means of the cell's two interfaces. The interface energy is against the bulk semiconductor and the strained contact, whose strain energy is the learned potential's, at the chemical potentials given, which are in the middle of any range that is left free, and against the pure element for any added atoms. That with no reservoir has each cell at the potentials that favour it least, of those that the two crystals allow with the difference between the two mixed elements held as given. A relaxation has settled once its forces are under 0.12 eV/Å and the next step promises under 0.03 eV, or once they are under 0.35 eV/Å and two steps have gained under 0.03 eV.", "check_against_measurements": {"summary": "This method failed its comparison with measurements on such contacts. Against 47 published barriers of cleanly laid contacts on III–V crystals, nearly all pure metals and two on an antimony-covered face, it was 0.30 eV off (root mean square), and 0.19 eV too low on average. The difference between two contacts on one crystal was 0.22 eV off, which is worse than the 0.17 eV of predicting none, though the difference between two semiconductors under one metal did beat that. These compounds, the ordered alloys and interface energies are unchecked. So these values are this method's, and aren't known to be a real contact's.", "properties": {}}, "notes": ["arsenic's chemical potential is against its layers as r²SCAN relaxed them, which lie much further apart than in grey arsenic", "every interface is clean and at 0 K; the search lets the outer 3 to 4 Å of each crystal mix, which for a reactive metal can take up most or all of the contact, as that may be only 11 Å thick", "the search is short and can miss the lowest arrangement, and the barriers have no image lowering or band bending", "the k-mesh is shifted to leave out the zone's centre, so states at a band's very edge aren't sampled; a negative barrier means that the Fermi level lies in the band, and its size is rough", "VASP supplied the band edges' small steps from the k-mesh to the true extrema, and the spin–orbit shift", "the two mixed elements' chemical potentials differ as the energies of formation of GaAs and GaP do, or as nearly as the contact allows", "Ga₂AsP is an ordered crystal, which stands for the alloy with equal parts"], "caution": "Some of these results are doubtful; see the notes after them.", "electron_barrier_eV": 1.21, "hole_barrier_eV": 0.6, "hse06_band_gap_eV": 1.81, "interface_energy_J_per_m2": 0.88, "interface_energy_with_no_reservoir_J_per_m2": 1.14, "values_are": "means over the cells", "cells_without_a_result": 0, "barrier_standard_error_eV": 0.07, "barrier_standard_error_is": "from the 0.14 eV by which such a contact's cells usually scatter", "chemical_potentials_against_the_elements_eV": {"Ga": -0.44, "As": -0.44, "P": -0.59, "Rh": -0.52, "In": -0.52}, "cells": [{"contact_face": "(111)", "contact_strains_percent": [4.1, 0.2], "area_angstrom2": 92.7, "formula": "As24Ga53In35P29Rh40", "electron_barrier_eV": 1.3, "hole_barrier_eV": 0.51, "interface_energy_J_per_m2": 0.7, "k_mesh": [4, 2, 1], "largest_force_eV_per_angstrom": 0.072, "relaxation_settled": true, "thickest_mixed_layer_angstrom": 0.0, "contact_atoms": 75, "contact_atoms_over_3.6_angstrom_from_the_semiconductors": 45, "structure_from_the_learned_potential": {"lattice_angstrom": [[0.0, 7.861, 0.0], [-11.791, -3.931, 0.0], [-4.333, -0.42, 37.932]], "species": ["In", "In", "In", "In", "In", "Rh", "Rh", "Rh", "Rh", "Rh", "In", "In", "In", "In", "In", "Rh", "Rh", "Rh", "Rh", "Rh", "P", "P", "P", "P", "P", "Ga", "Ga", "Ga", "Ga", "Ga", "Ga", "As", "As", "As", "As", "As", "As", "Ga", "Ga", "Ga", "Ga", "Ga", "Ga", "P", "P", "P", "P", "P", "P", "Ga", "Ga", "Ga", "Ga", "Ga", "Ga", "As", "As", "As", "As", "As", "As", "Ga", "Ga", "Ga", "Ga", "Ga", "Ga", "P", "P", "P", "P", "P", "P", "Ga", "Ga", "Ga", "Ga", "Ga", "Ga", "As", "As", "As", "As", "As", "As", "Ga", "Ga", "Ga", "Ga", "Ga", "Ga", "P", "P", "P", "P", "P", "P", "Ga", "Ga", "Ga", "Ga", "Ga", "Ga", "As", "As", "As", "As", "As", "As", "Ga", "Ga", "Ga", "Ga", "Ga", "Ga", "P", "P", "P", "P", "P", "P", "Ga", "Ga", "Ga", "Ga", "Ga", "Rh", "Rh", "Rh", "Rh", "Rh", "In", "In", "In", "In", "In", "Rh", "Rh", "Rh", "Rh", "Rh", "In", "In", "In", "In", "In", "Rh", "Rh", "Rh", "Rh", "Rh", "In", "In", "In", "In", "In", "Rh", "Rh", "Rh", "Rh", "Rh", "In", "In", "In", "In", "In", "Rh", "Rh", "Rh", "Rh", "Rh", "In", "In", "In", "In", "In", "Rh", "Rh", "Rh", "Rh", "Rh"], "cartesian_positions_angstrom": [[-6.641, 3.355, -16.075], [-9.084, -0.575, -16.076], [-11.412, 3.298, -16.068], [-4.309, -0.637, -16.057], [-1.966, 3.301, -16.028], [-6.659, 0.653, -15.019], [-11.496, 0.629, -15.014], [-4.226, 4.556, -15.006], [-9.062, 4.584, -15.021], [-1.962, 0.486, -14.713], [-11.546, -1.98, -14.278], [-4.175, 1.948, -14.269], [-8.804, 1.99, -14.18], [-6.919, -1.942, -14.18], [-1.966, 5.798, -13.972], [-11.108, 3.11, -13.376], [-4.621, -0.826, -13.369], [-6.4, 3.142, -13.342], [-9.328, -0.786, -13.343], [-1.969, 3.128, -13.091], [-4.832, 4.759, -12.806], [-10.892, 0.833, -12.811], [-6.208, 0.806, -12.724], [-9.516, -3.127, -12.727], [-1.967, 0.865, -12.481], [-7.984, -0.065, -11.333], [-7.744, 3.868, -11.33], [-3.805, -0.034, -11.164], [-0.131, -0.033, -11.166], [-0.519, 3.896, -11.143], [-3.412, 3.898, -11.137], [-7.736, -2.006, -9.834], [-7.983, 1.924, -9.835], [-3.983, 1.962, -9.75], [-11.736, -1.969, -9.752], [-0.134, 5.875, -9.684], [-3.792, 5.876, -9.68], [-9.733, -1.972, -8.354], [-5.987, 1.959, -8.354], [-1.963, 1.949, -8.327], [-5.846, 5.885, -8.329], [-9.872, 1.954, -8.33], [-1.962, 5.934, -8.145], [-9.818, -0.012, -6.976], [-9.827, 3.927, -6.98], [-5.895, -0.003, -6.98], [-5.905, 3.919, -6.976], [-1.965, 0.046, -6.903], [-1.965, 3.905, -6.937], [-7.861, 0.0, -5.61], [-7.861, 3.931, -5.61], [-3.93, 0.0, -5.61], [-3.93, 3.931, -5.61], [0.0, 0.0, -5.61], [0.0, 3.931, -5.61], [-7.861, 1.965, -4.171], [-7.861, -1.965, -4.171], [-3.93, 1.965, -4.171], [-3.93, 5.896, -4.171], [-11.791, -1.965, -4.171], [-11.791, 1.965, -4.171], [-9.826, 1.965, -2.731], [-9.826, -1.965, -2.731], [-5.896, 1.965, -2.731], [-5.896, 5.896, -2.731], [-1.965, 1.965, -2.731], [-1.965, 5.896, -2.731], [-9.826, 0.0, -1.39], [-9.826, 3.931, -1.39], [-5.896, 0.0, -1.39], [-5.896, 3.931, -1.39], [-1.965, 0.0, -1.39], [-1.965, 3.931, -1.39], [-7.861, 0.0, -0.048], [-7.861, 3.931, -0.048], [-3.93, 0.0, -0.048], [-3.93, 3.931, -0.048], [0.0, 0.0, -0.048], [0.0, 3.931, -0.048], [-7.861, 1.965, 1.39], [-7.861, -1.965, 1.39], [-3.93, 1.965, 1.39], [-3.93, 5.896, 1.39], [-11.791, -1.965, 1.39], [-11.791, 1.965, 1.39], [-9.826, 1.965, 2.83], [-9.826, -1.965, 2.83], [-5.896, 1.965, 2.83], [-5.896, 5.896, 2.83], [-1.965, 1.965, 2.83], [-1.965, 5.896, 2.83], [-9.826, 0.0, 4.172], [-9.826, 3.931, 4.172], [-5.896, 0.0, 4.172], [-5.896, 3.931, 4.172], [-1.965, 0.0, 4.172], [-1.965, 3.931, 4.172], [-7.861, 0.0, 5.513], [-7.861, 3.931, 5.513], [-3.93, 0.0, 5.513], [-3.93, 3.931, 5.513], [0.0, 0.0, 5.513], [0.0, 3.931, 5.513], [-7.773, 1.967, 6.979], [-7.953, -1.97, 7.0], [-3.934, 1.938, 6.825], [-3.93, 5.935, 6.938], [-11.88, -1.964, 6.98], [-11.699, 1.96, 7.001], [-2.121, 1.9, 8.364], [-5.744, 1.896, 8.368], [-1.92, 5.904, 8.387], [-5.94, 5.902, 8.386], [-9.983, -1.972, 8.48], [-9.667, 1.958, 8.482], [-2.612, 3.957, 9.616], [-5.252, 3.958, 9.618], [-2.028, -0.012, 9.773], [-5.855, -0.016, 9.776], [-10.017, 0.019, 9.828], [-9.634, 3.952, 9.827], [-3.939, -0.845, 10.962], [-11.363, 3.041, 11.105], [-8.28, -0.887, 11.102], [-6.635, 2.997, 11.222], [-1.214, 2.998, 11.209], [-3.932, 4.444, 11.525], [-11.124, 0.58, 11.822], [-8.524, 4.507, 11.822], [-6.402, 0.608, 11.938], [-1.449, 0.607, 11.925], [-3.93, 1.795, 12.607], [-10.873, -2.165, 12.687], [-8.775, 1.762, 12.688], [-6.22, 5.686, 12.713], [-1.645, 5.688, 12.698], [-3.93, -0.878, 13.483], [-11.018, 3.065, 13.654], [-8.63, -0.868, 13.656], [-6.252, 3.074, 13.689], [-1.611, 3.08, 13.673], [-3.934, 4.373, 14.512], [-11.024, 0.421, 14.567], [-8.632, 4.351, 14.57], [-6.285, 0.421, 14.614], [-1.58, 0.428, 14.598], [-1.599, 5.652, 15.508], [-10.991, -2.201, 15.497], [-6.273, 5.643, 15.53], [-3.933, 1.737, 15.454], [-8.666, 1.726, 15.496], [-11.015, 3.023, 16.394], [-8.645, -0.913, 16.403], [-3.938, -0.905, 16.355], [-1.578, 3.024, 16.403], [-6.294, 3.014, 16.421], [-3.941, 4.325, 17.297], [-1.585, 0.39, 17.315], [-8.648, 4.316, 17.317], [-6.291, 0.373, 17.339], [-11.011, 0.388, 17.312], [-1.582, 5.621, 18.228], [-11.011, -2.242, 18.226], [-6.294, 5.603, 18.26], [-3.939, 1.682, 18.192], [-8.654, 1.678, 18.213], [-6.294, 2.951, 19.15], [-3.945, -0.95, 19.129], [-11.019, 2.991, 19.123], [-8.646, -0.957, 19.149], [-1.58, 2.991, 19.122], [-3.94, 4.272, 20.047], [-1.59, 0.346, 20.062], [-8.656, 4.268, 20.061], [-6.297, 0.316, 20.123], [-11.007, 0.346, 20.062], [-8.646, 1.643, 20.91], [-6.298, 5.533, 21.008], [-1.561, 5.574, 20.954], [-11.04, -2.287, 20.954], [-3.95, 1.647, 20.897]]}, "structure_relaxed_in_r2scan": {"lattice_angstrom": [[0.0, 7.861, 0.0], [-11.791, -3.931, 0.0], [-4.321, -0.451, 37.905]], "species": ["In", "In", "In", "In", "In", "Rh", "Rh", "Rh", "Rh", "Rh", "In", "In", "In", "In", "In", "Rh", "Rh", "Rh", "Rh", "Rh", "P", "P", "P", "P", "P", "Ga", "Ga", "Ga", "Ga", "Ga", "Ga", "As", "As", "As", "As", "As", "As", "Ga", "Ga", "Ga", "Ga", "Ga", "Ga", "P", "P", "P", "P", "P", "P", "Ga", "Ga", "Ga", "Ga", "Ga", "Ga", "As", "As", "As", "As", "As", "As", "Ga", "Ga", "Ga", "Ga", "Ga", "Ga", "P", "P", "P", "P", "P", "P", "Ga", "Ga", "Ga", "Ga", "Ga", "Ga", "As", "As", "As", "As", "As", "As", "Ga", "Ga", "Ga", "Ga", "Ga", "Ga", "P", "P", "P", "P", "P", "P", "Ga", "Ga", "Ga", "Ga", "Ga", "Ga", "As", "As", "As", "As", "As", "As", "Ga", "Ga", "Ga", "Ga", "Ga", "Ga", "P", "P", "P", "P", "P", "P", "Ga", "Ga", "Ga", "Ga", "Ga", "Rh", "Rh", "Rh", "Rh", "Rh", "In", "In", "In", "In", "In", "Rh", "Rh", "Rh", "Rh", "Rh", "In", "In", "In", "In", "In", "Rh", "Rh", "Rh", "Rh", "Rh", "In", "In", "In", "In", "In", "Rh", "Rh", "Rh", "Rh", "Rh", "In", "In", "In", "In", "In", "Rh", "Rh", "Rh", "Rh", "Rh", "In", "In", "In", "In", "In", "Rh", "Rh", "Rh", "Rh", "Rh"], "cartesian_positions_angstrom": [[-6.646, 3.378, -16.058], [-9.09, -0.544, -16.063], [-11.406, 3.304, -16.076], [-4.323, -0.634, -16.048], [-1.971, 3.294, -16.01], [-6.633, 0.678, -15.038], [-11.501, 0.634, -15.017], [-4.228, 4.558, -14.998], [-9.088, 4.619, -15.044], [-1.953, 0.462, -14.748], [-11.558, -1.994, -14.278], [-4.158, 1.923, -14.266], [-8.784, 2.009, -14.181], [-6.937, -1.93, -14.179], [-1.967, 5.774, -13.959], [-11.085, 3.101, -13.408], [-4.639, -0.836, -13.383], [-6.363, 3.095, -13.361], [-9.351, -0.818, -13.368], [-1.964, 3.078, -13.143], [-4.887, 4.77, -12.777], [-10.846, 0.847, -12.794], [-6.209, 0.793, -12.705], [-9.526, -3.129, -12.705], [-1.97, 0.83, -12.487], [-7.994, -0.069, -11.323], [-7.734, 3.862, -11.331], [-3.822, -0.037, -11.151], [-0.108, -0.038, -11.165], [-0.532, 3.908, -11.164], [-3.395, 3.907, -11.159], [-7.738, -2.011, -9.824], [-7.985, 1.922, -9.823], [-3.981, 1.973, -9.754], [-11.742, -1.96, -9.76], [-0.124, 5.876, -9.679], [-3.805, 5.872, -9.674], [-9.74, -1.972, -8.348], [-5.984, 1.96, -8.346], [-1.964, 1.948, -8.323], [-5.849, 5.891, -8.311], [-9.874, 1.959, -8.312], [-1.964, 5.94, -8.146], [-9.818, -0.012, -6.974], [-9.829, 3.931, -6.974], [-5.893, 0.002, -6.974], [-5.904, 3.919, -6.972], [-1.965, 0.048, -6.901], [-1.964, 3.907, -6.937], [-7.861, 0.0, -5.61], [-7.861, 3.931, -5.61], [-3.93, 0.0, -5.61], [-3.93, 3.931, -5.61], [0.0, 0.0, -5.61], [0.0, 3.931, -5.61], [-7.861, 1.965, -4.171], [-7.861, -1.965, -4.171], [-3.93, 1.965, -4.171], [-3.93, 5.896, -4.171], [-11.791, -1.965, -4.171], [-11.791, 1.965, -4.171], [-9.826, 1.965, -2.731], [-9.826, -1.965, -2.731], [-5.896, 1.965, -2.731], [-5.896, 5.896, -2.731], [-1.965, 1.965, -2.731], [-1.965, 5.896, -2.731], [-9.826, 0.0, -1.39], [-9.826, 3.931, -1.39], [-5.896, 0.0, -1.39], [-5.896, 3.931, -1.39], [-1.965, 0.0, -1.39], [-1.965, 3.931, -1.39], [-7.861, 0.0, -0.048], [-7.861, 3.931, -0.048], [-3.93, 0.0, -0.048], [-3.93, 3.931, -0.048], [0.0, 0.0, -0.048], [0.0, 3.931, -0.048], [-7.861, 1.965, 1.39], [-7.861, -1.965, 1.39], [-3.93, 1.965, 1.39], [-3.93, 5.896, 1.39], [-11.791, -1.965, 1.39], [-11.791, 1.965, 1.39], [-9.826, 1.965, 2.83], [-9.826, -1.965, 2.83], [-5.896, 1.965, 2.83], [-5.896, 5.896, 2.83], [-1.965, 1.965, 2.83], [-1.965, 5.896, 2.83], [-9.826, 0.0, 4.172], [-9.826, 3.931, 4.172], [-5.896, 0.0, 4.172], [-5.896, 3.931, 4.172], [-1.965, 0.0, 4.172], [-1.965, 3.931, 4.172], [-7.861, 0.0, 5.513], [-7.861, 3.931, 5.513], [-3.93, 0.0, 5.513], [-3.93, 3.931, 5.513], [0.0, 0.0, 5.513], [0.0, 3.931, 5.513], [-7.774, 1.966, 6.973], [-7.958, -1.967, 6.999], [-3.932, 1.939, 6.817], [-3.931, 5.933, 6.956], [-11.876, -1.965, 6.973], [-11.692, 1.964, 7.0], [-2.122, 1.928, 8.354], [-5.74, 1.929, 8.359], [-1.906, 5.92, 8.387], [-5.955, 5.92, 8.389], [-9.984, -1.978, 8.484], [-9.664, 1.952, 8.485], [-2.506, 3.961, 9.622], [-5.352, 3.959, 9.624], [-2.023, 0.014, 9.77], [-5.848, 0.014, 9.775], [-10.016, 0.01, 9.843], [-9.627, 3.941, 9.842], [-3.934, -0.828, 10.95], [-11.36, 3.071, 11.13], [-8.283, -0.864, 11.136], [-6.665, 3.029, 11.256], [-1.178, 3.028, 11.24], [-3.928, 4.453, 11.46], [-11.112, 0.602, 11.898], [-8.539, 4.528, 11.901], [-6.422, 0.626, 11.962], [-1.44, 0.628, 11.949], [-3.931, 1.815, 12.617], [-10.884, -2.155, 12.717], [-8.765, 1.777, 12.718], [-6.216, 5.688, 12.721], [-1.65, 5.693, 12.703], [-3.935, -0.886, 13.494], [-11.038, 3.051, 13.688], [-8.615, -0.885, 13.697], [-6.255, 3.083, 13.728], [-1.606, 3.089, 13.709], [-3.931, 4.376, 14.483], [-11.012, 0.416, 14.592], [-8.637, 4.343, 14.6], [-6.283, 0.426, 14.618], [-1.579, 0.436, 14.598], [-1.6, 5.656, 15.497], [-10.97, -2.207, 15.506], [-6.258, 5.643, 15.524], [-3.929, 1.742, 15.439], [-8.669, 1.714, 15.51], [-11.012, 3.02, 16.408], [-8.639, -0.918, 16.423], [-3.934, -0.902, 16.348], [-1.574, 3.027, 16.409], [-6.291, 3.011, 16.432], [-3.935, 4.329, 17.278], [-1.578, 0.397, 17.3], [-8.638, 4.314, 17.328], [-6.29, 0.366, 17.337], [-11.014, 0.388, 17.318], [-1.583, 5.619, 18.215], [-11.006, -2.247, 18.224], [-6.286, 5.592, 18.262], [-3.94, 1.679, 18.183], [-8.656, 1.67, 18.222], [-6.294, 2.95, 19.15], [-3.95, -0.964, 19.111], [-11.031, 2.992, 19.121], [-8.636, -0.983, 19.155], [-1.573, 2.991, 19.115], [-3.934, 4.259, 20.034], [-1.602, 0.336, 20.044], [-8.658, 4.248, 20.065], [-6.293, 0.297, 20.12], [-10.998, 0.336, 20.052], [-8.631, 1.629, 20.91], [-6.294, 5.506, 21.025], [-1.538, 5.566, 20.94], [-11.072, -2.299, 20.945], [-3.956, 1.642, 20.885]]}}, {"contact_face": "(100)", "contact_strains_percent": [-3.0, -3.0], "area_angstrom2": 77.2, "formula": "As25Ga46In31P25Rh32", "electron_barrier_eV": 1.26, "hole_barrier_eV": 0.54, "interface_energy_J_per_m2": 0.94, "rough_electron_barriers_at_the_semiconductors_upper_and_lower_faces_from_the_field_in_its_middle_eV": [1.13, 1.4], "k_mesh": [4, 4, 1], "largest_force_eV_per_angstrom": 0.069, "relaxation_settled": true, "thickest_mixed_layer_angstrom": 0.7, "contact_atoms": 63, "contact_atoms_over_3.6_angstrom_from_the_semiconductors": 35, "structure_from_the_learned_potential": {"lattice_angstrom": [[-7.861, 3.931, 0.0], [-3.93, -7.861, 0.0], [-1.749, -3.484, 40.375]], "species": ["In", "In", "In", "In", "In", "In", "In", "In", "Rh", "Rh", "Rh", "Rh", "Rh", "Rh", "Rh", "Rh", "P", "P", "P", "P", "Ga", "Ga", "Ga", "Ga", "Ga", "Ga", "As", "As", "As", "As", "As", "Ga", "Ga", "Ga", "Ga", "Ga", "P", "P", "P", "P", "P", "Ga", "Ga", "Ga", "Ga", "Ga", "As", "As", "As", "As", "As", "Ga", "Ga", "Ga", "Ga", "Ga", "P", "P", "P", "P", "P", "Ga", "Ga", "Ga", "Ga", "Ga", "As", "As", "As", "As", "As", "Ga", "Ga", "Ga", "Ga", "Ga", "P", "P", "P", "P", "P", "Ga", "Ga", "Ga", "Ga", "Ga", "As", "As", "As", "As", "As", "Ga", "Ga", "Ga", "Ga", "Ga", "P", "P", "P", "P", "P", "Ga", "Ga", "Ga", "Ga", "Ga", "As", "As", "As", "As", "As", "In", "In", "In", "In", "In", "In", "In", "P", "Rh", "Rh", "Rh", "Rh", "Rh", "Rh", "Rh", "Rh", "In", "In", "In", "In", "In", "In", "In", "In", "Rh", "Rh", "Rh", "Rh", "Rh", "Rh", "Rh", "Rh", "In", "In", "In", "In", "In", "In", "In", "In", "Rh", "Rh", "Rh", "Rh", "Rh", "Rh", "Rh", "Rh"], "cartesian_positions_angstrom": [[-5.418, -3.535, -15.407], [-6.38, -0.503, -15.399], [-2.458, -2.521, -15.365], [-9.332, -1.516, -15.362], [-4.438, -6.49, -15.266], [-7.356, 2.452, -15.27], [-8.308, -4.439, -15.247], [-3.486, 0.406, -15.24], [-4.516, -1.891, -13.456], [-5.429, 1.66, -13.394], [-6.366, -5.703, -13.37], [-7.278, -2.12, -13.419], [-3.611, -4.664, -13.368], [-8.185, 0.642, -13.341], [-9.985, -3.31, -13.256], [-1.804, -0.712, -13.251], [-5.731, -3.693, -12.487], [-2.485, -2.73, -12.49], [-6.059, -0.326, -12.47], [-9.321, -1.292, -12.475], [-7.358, 2.691, -12.08], [-4.435, -6.698, -12.067], [-8.222, -4.41, -11.864], [-3.564, 0.352, -11.795], [-4.041, -3.707, -10.764], [-7.75, -0.264, -10.75], [-3.929, 1.959, -9.888], [-3.944, -5.907, -9.748], [-7.839, 1.947, -9.75], [-3.981, -1.58, -9.709], [-7.816, -2.386, -9.692], [-5.918, -5.86, -8.343], [-5.867, 1.928, -8.341], [-2.026, -1.918, -8.324], [-9.763, -2.017, -8.312], [-5.903, -1.961, -8.255], [-9.83, -3.972, -6.954], [-1.966, -3.93, -6.996], [-5.885, -3.939, -6.933], [-5.904, 0.008, -6.93], [-1.963, 0.035, -6.96], [-7.861, -3.931, -5.61], [-7.861, 0.0, -5.61], [-3.93, -3.931, -5.61], [-3.93, 0.0, -5.61], [0.0, 0.0, -5.61], [-7.861, -1.965, -4.171], [-7.861, 1.965, -4.171], [-3.93, -1.965, -4.171], [-3.93, 1.965, -4.171], [-3.93, -5.896, -4.171], [-9.826, -1.965, -2.731], [-1.965, -1.965, -2.731], [-5.896, -1.965, -2.731], [-5.896, 1.965, -2.731], [-5.896, -5.896, -2.731], [-9.826, -3.931, -1.39], [-1.965, -3.931, -1.39], [-5.896, -3.931, -1.39], [-5.896, 0.0, -1.39], [-1.965, 0.0, -1.39], [-7.861, -3.931, -0.048], [-7.861, 0.0, -0.048], [-3.93, -3.931, -0.048], [-3.93, 0.0, -0.048], [0.0, 0.0, -0.048], [-7.861, -1.965, 1.39], [-7.861, 1.965, 1.39], [-3.93, -1.965, 1.39], [-3.93, 1.965, 1.39], [-3.93, -5.896, 1.39], [-9.826, -1.965, 2.83], [-1.965, -1.965, 2.83], [-5.896, -1.965, 2.83], [-5.896, 1.965, 2.83], [-5.896, -5.896, 2.83], [-9.826, -3.931, 4.172], [-1.965, -3.931, 4.172], [-5.896, -3.931, 4.172], [-5.896, 0.0, 4.172], [-1.965, 0.0, 4.172], [-7.861, -3.931, 5.513], [-7.861, 0.0, 5.513], [-3.93, -3.931, 5.513], [-3.93, 0.0, 5.513], [0.0, 0.0, 5.513], [-7.876, -1.958, 6.95], [-7.827, 1.957, 6.957], [-3.944, -1.973, 6.928], [-3.948, 1.973, 6.95], [-3.92, -5.898, 6.973], [-1.967, -2.044, 8.323], [-5.918, -5.89, 8.372], [-5.905, -1.906, 8.366], [-9.812, -1.983, 8.431], [-5.874, 1.995, 8.443], [-1.994, -0.089, 9.608], [-5.936, -3.863, 9.688], [-9.814, -0.019, 9.767], [-5.871, 0.028, 9.78], [-9.813, -3.914, 9.854], [-0.112, -0.067, 11.018], [-3.977, -3.886, 11.024], [-3.862, -0.086, 11.075], [-7.835, 0.009, 11.147], [-7.806, -3.793, 11.213], [-4.645, -5.912, 12.283], [-7.132, -5.953, 12.394], [-7.943, 2.032, 12.56], [-3.933, -2.076, 12.61], [-7.679, -1.811, 12.716], [-2.146, -2.057, 14.656], [-9.17, -1.122, 14.77], [-5.238, -2.982, 14.79], [-3.276, 0.884, 14.849], [-7.062, 2.837, 14.865], [-4.205, -6.002, 14.878], [-6.21, -0.122, 14.948], [-8.122, -4.015, 15.44], [-6.238, -4.933, 16.454], [-10.012, -3.096, 16.469], [-3.219, -4.001, 16.428], [-1.268, -0.107, 16.454], [-5.124, 1.967, 16.545], [-7.212, -2.161, 16.579], [-8.156, 0.851, 16.531], [-4.21, -1.07, 16.545], [-5.173, -3.048, 18.258], [-2.246, -2.063, 18.234], [-3.204, 0.891, 18.258], [-4.208, -5.987, 18.226], [-9.139, -1.081, 18.256], [-6.173, -0.096, 18.275], [-7.171, 2.849, 18.252], [-8.136, -4.03, 18.415], [-3.221, -4.032, 19.946], [-8.145, 0.881, 19.95], [-1.259, -0.097, 19.941], [-10.128, -3.033, 19.974], [-7.143, -2.044, 19.99], [-4.203, -1.082, 19.954], [-5.198, 1.847, 19.98], [-6.144, -5.018, 19.982], [-5.177, -3.041, 21.661], [-2.243, -2.068, 21.65], [-3.22, 0.871, 21.648], [-4.204, -5.99, 21.657], [-9.122, -1.071, 21.667], [-6.176, -0.1, 21.672], [-7.163, 2.843, 21.642], [-8.138, -4.019, 21.663], [-3.215, -4.016, 23.389], [-8.146, 0.876, 23.384], [-1.248, -0.115, 23.347], [-10.114, -3.037, 23.35], [-7.138, -2.046, 23.371], [-4.216, -1.103, 23.371], [-5.196, 1.852, 23.332], [-6.163, -4.997, 23.335]]}, "structure_relaxed_in_r2scan": {"lattice_angstrom": [[-7.861, 3.931, 0.0], [-3.93, -7.861, 0.0], [-1.753, -3.493, 40.354]], "species": ["In", "In", "In", "In", "In", "In", "In", "In", "Rh", "Rh", "Rh", "Rh", "Rh", "Rh", "Rh", "Rh", "P", "P", "P", "P", "Ga", "Ga", "Ga", "Ga", "Ga", "Ga", "As", "As", "As", "As", "As", "Ga", "Ga", "Ga", "Ga", "Ga", "P", "P", "P", "P", "P", "Ga", "Ga", "Ga", "Ga", "Ga", "As", "As", "As", "As", "As", "Ga", "Ga", "Ga", "Ga", "Ga", "P", "P", "P", "P", "P", "Ga", "Ga", "Ga", "Ga", "Ga", "As", "As", "As", "As", "As", "Ga", "Ga", "Ga", "Ga", "Ga", "P", "P", "P", "P", "P", "Ga", "Ga", "Ga", "Ga", "Ga", "As", "As", "As", "As", "As", "Ga", "Ga", "Ga", "Ga", "Ga", "P", "P", "P", "P", "P", "Ga", "Ga", "Ga", "Ga", "Ga", "As", "As", "As", "As", "As", "In", "In", "In", "In", "In", "In", "In", "P", "Rh", "Rh", "Rh", "Rh", "Rh", "Rh", "Rh", "Rh", "In", "In", "In", "In", "In", "In", "In", "In", "Rh", "Rh", "Rh", "Rh", "Rh", "Rh", "Rh", "Rh", "In", "In", "In", "In", "In", "In", "In", "In", "Rh", "Rh", "Rh", "Rh", "Rh", "Rh", "Rh", "Rh"], "cartesian_positions_angstrom": [[-5.404, -3.526, -15.382], [-6.377, -0.497, -15.37], [-2.465, -2.522, -15.348], [-9.326, -1.495, -15.343], [-4.436, -6.465, -15.253], [-7.353, 2.443, -15.258], [-8.297, -4.436, -15.245], [-3.487, 0.412, -15.242], [-4.52, -1.873, -13.402], [-5.406, 1.684, -13.411], [-6.389, -5.754, -13.358], [-7.285, -2.152, -13.396], [-3.624, -4.644, -13.359], [-8.183, 0.616, -13.355], [-10.031, -3.319, -13.27], [-1.761, -0.708, -13.253], [-5.738, -3.713, -12.507], [-2.471, -2.728, -12.493], [-6.065, -0.319, -12.49], [-9.332, -1.306, -12.475], [-7.344, 2.67, -12.077], [-4.435, -6.701, -12.052], [-8.231, -4.382, -11.85], [-3.559, 0.297, -11.751], [-4.035, -3.718, -10.765], [-7.761, -0.259, -10.749], [-3.929, 1.962, -9.902], [-3.94, -5.914, -9.747], [-7.835, 1.952, -9.752], [-3.972, -1.599, -9.701], [-7.815, -2.372, -9.684], [-5.926, -5.854, -8.339], [-5.856, 1.93, -8.334], [-2.017, -1.919, -8.309], [-9.758, -2.01, -8.298], [-5.905, -1.954, -8.232], [-9.83, -3.967, -6.953], [-1.966, -3.928, -6.988], [-5.882, -3.936, -6.931], [-5.903, 0.016, -6.926], [-1.963, 0.038, -6.96], [-7.861, -3.931, -5.61], [-7.861, 0.0, -5.61], [-3.93, -3.931, -5.61], [-3.93, 0.0, -5.61], [0.0, 0.0, -5.61], [-7.861, -1.965, -4.171], [-7.861, 1.965, -4.171], [-3.93, -1.965, -4.171], [-3.93, 1.965, -4.171], [-3.93, -5.896, -4.171], [-9.826, -1.965, -2.731], [-1.965, -1.965, -2.731], [-5.896, -1.965, -2.731], [-5.896, 1.965, -2.731], [-5.896, -5.896, -2.731], [-9.826, -3.931, -1.39], [-1.965, -3.931, -1.39], [-5.896, -3.931, -1.39], [-5.896, 0.0, -1.39], [-1.965, 0.0, -1.39], [-7.861, -3.931, -0.048], [-7.861, 0.0, -0.048], [-3.93, -3.931, -0.048], [-3.93, 0.0, -0.048], [0.0, 0.0, -0.048], [-7.861, -1.965, 1.39], [-7.861, 1.965, 1.39], [-3.93, -1.965, 1.39], [-3.93, 1.965, 1.39], [-3.93, -5.896, 1.39], [-9.826, -1.965, 2.83], [-1.965, -1.965, 2.83], [-5.896, -1.965, 2.83], [-5.896, 1.965, 2.83], [-5.896, -5.896, 2.83], [-9.826, -3.931, 4.172], [-1.965, -3.931, 4.172], [-5.896, -3.931, 4.172], [-5.896, 0.0, 4.172], [-1.965, 0.0, 4.172], [-7.861, -3.931, 5.513], [-7.861, 0.0, 5.513], [-3.93, -3.931, 5.513], [-3.93, 0.0, 5.513], [0.0, 0.0, 5.513], [-7.872, -1.957, 6.952], [-7.83, 1.956, 6.956], [-3.944, -1.972, 6.935], [-3.949, 1.974, 6.952], [-3.918, -5.897, 6.979], [-1.966, -2.049, 8.33], [-5.919, -5.887, 8.379], [-5.905, -1.904, 8.377], [-9.806, -1.979, 8.436], [-5.88, 1.994, 8.443], [-1.997, -0.087, 9.605], [-5.933, -3.864, 9.693], [-9.804, -0.018, 9.775], [-5.872, 0.034, 9.785], [-9.81, -3.918, 9.841], [-0.106, -0.057, 11.001], [-3.972, -3.889, 11.024], [-3.864, -0.078, 11.068], [-7.824, 0.008, 11.162], [-7.809, -3.808, 11.198], [-4.645, -5.917, 12.287], [-7.128, -5.955, 12.399], [-7.962, 2.05, 12.56], [-3.938, -2.063, 12.615], [-7.695, -1.84, 12.705], [-2.135, -2.057, 14.642], [-9.151, -1.144, 14.79], [-5.265, -2.993, 14.787], [-3.275, 0.915, 14.884], [-7.016, 2.843, 14.846], [-4.214, -6.005, 14.895], [-6.186, -0.121, 14.95], [-8.115, -4.009, 15.389], [-6.22, -4.94, 16.496], [-10.033, -3.087, 16.484], [-3.236, -3.999, 16.397], [-1.262, -0.112, 16.469], [-5.126, 1.964, 16.568], [-7.198, -2.152, 16.599], [-8.153, 0.862, 16.497], [-4.202, -1.076, 16.542], [-5.166, -3.044, 18.261], [-2.245, -2.074, 18.22], [-3.211, 0.887, 18.26], [-4.199, -5.981, 18.224], [-9.134, -1.073, 18.244], [-6.177, -0.095, 18.267], [-7.165, 2.842, 18.249], [-8.138, -4.025, 18.387], [-3.214, -4.029, 19.922], [-8.15, 0.885, 19.929], [-1.259, -0.107, 19.91], [-10.124, -3.028, 19.95], [-7.147, -2.041, 19.976], [-4.198, -1.08, 19.935], [-5.201, 1.846, 19.962], [-6.145, -5.015, 19.949], [-5.17, -3.043, 21.652], [-2.244, -2.079, 21.653], [-3.224, 0.874, 21.633], [-4.201, -5.981, 21.639], [-9.123, -1.06, 21.664], [-6.18, -0.096, 21.666], [-7.16, 2.838, 21.632], [-8.137, -4.023, 21.648], [-3.219, -4.014, 23.421], [-8.145, 0.881, 23.408], [-1.249, -0.112, 23.305], [-10.113, -3.035, 23.324], [-7.14, -2.053, 23.352], [-4.215, -1.096, 23.358], [-5.193, 1.854, 23.342], [-6.166, -4.998, 23.325]]}}, {"contact_face": "(110)", "contact_strains_percent": [6.2, 0.2], "area_angstrom2": 92.7, "formula": "As30Ga60In36P24Rh34", "electron_barrier_eV": 1.04, "hole_barrier_eV": 0.76, "interface_energy_J_per_m2": 0.97, "k_mesh": [6, 2, 1], "largest_force_eV_per_angstrom": 0.11, "relaxation_settled": true, "thickest_mixed_layer_angstrom": 0.4, "contact_atoms": 70, "contact_atoms_over_3.6_angstrom_from_the_semiconductors": 48, "structure_from_the_learned_potential": {"lattice_angstrom": [[3.93, 3.931, 0.0], [-11.791, 11.792, 0.0], [0.65, -1.511, 40.499]], "species": ["In", "In", "In", "In", "In", "Rh", "Rh", "In", "Rh", "Rh", "Rh", "Rh", "In", "In", "In", "In", "Rh", "Rh", "In", "In", "Rh", "Rh", "Ga", "Ga", "Rh", "Ga", "Ga", "Ga", "Ga", "As", "As", "As", "As", "As", "As", "Ga", "Ga", "Ga", "Ga", "Ga", "Ga", "P", "P", "P", "P", "P", "P", "Ga", "Ga", "Ga", "Ga", "Ga", "Ga", "As", "As", "As", "As", "As", "As", "Ga", "Ga", "Ga", "Ga", "Ga", "Ga", "P", "P", "P", "P", "P", "P", "Ga", "Ga", "Ga", "Ga", "Ga", "Ga", "As", "As", "As", "As", "As", "As", "Ga", "Ga", "Ga", "Ga", "Ga", "Ga", "P", "P", "P", "P", "P", "P", "Ga", "Ga", "Ga", "Ga", "Ga", "Ga", "As", "As", "As", "As", "As", "As", "Ga", "Ga", "Ga", "Ga", "Ga", "Ga", "P", "P", "P", "P", "P", "P", "Ga", "Ga", "Ga", "Ga", "Ga", "Ga", "As", "As", "As", "As", "As", "As", "Ga", "Ga", "Ga", "Ga", "Ga", "Ga", "Rh", "In", "In", "In", "In", "In", "In", "Rh", "Rh", "Rh", "Rh", "Rh", "Rh", "Rh", "Rh", "Rh", "Rh", "In", "In", "In", "In", "In", "In", "In", "In", "In", "In", "In", "In", "Rh", "Rh", "Rh", "Rh", "Rh", "Rh", "In", "In", "In", "In", "In", "In", "Rh", "Rh", "Rh", "Rh", "Rh", "Rh"], "cartesian_positions_angstrom": [[-4.804, 6.975, -15.558], [-10.687, 12.606, -15.53], [-4.076, 11.513, -15.557], [-1.52, 6.358, -15.509], [-7.395, 12.065, -15.539], [-6.044, 9.559, -15.621], [-3.555, 4.419, -15.59], [1.686, 5.413, -15.415], [-8.72, 14.553, -15.556], [-9.326, 10.059, -15.592], [-2.804, 8.911, -15.565], [-0.231, 3.363, -15.467], [-1.866, 4.109, -13.516], [-6.952, 14.266, -13.36], [-4.397, 9.39, -13.368], [-7.621, 9.891, -13.373], [-0.599, 0.75, -13.286], [-3.235, 6.683, -13.291], [1.308, 2.864, -13.269], [-1.296, 8.753, -13.249], [-6.332, 7.448, -13.182], [-5.669, 11.887, -13.172], [1.831, 5.91, -11.781], [-1.506, 6.354, -11.637], [-3.436, 4.067, -11.368], [-4.612, 7.555, -11.247], [-3.935, 11.679, -11.234], [-7.082, 11.801, -11.196], [0.008, 0.175, -11.014], [-4.025, 9.662, -9.814], [-7.844, 13.746, -9.816], [-7.825, 9.833, -9.807], [0.035, 2.269, -9.802], [0.126, 6.013, -9.805], [-4.039, 5.743, -9.718], [-9.803, 9.861, -8.337], [-9.841, 13.743, -8.318], [-5.907, 9.792, -8.294], [-2.087, 9.74, -8.296], [-1.998, 5.926, -8.337], [-1.806, 1.981, -8.244], [-5.889, 11.798, -6.982], [-9.822, 11.796, -6.959], [-1.976, 7.83, -6.93], [-5.917, 7.814, -6.968], [1.976, 3.924, -6.958], [-1.958, 3.961, -6.96], [-7.861, 7.862, -5.61], [-7.861, 11.792, -5.61], [-3.93, 3.931, -5.61], [-3.93, 7.862, -5.61], [0.0, 0.0, -5.61], [0.0, 3.931, -5.61], [-7.861, 9.827, -4.171], [-7.861, 13.758, -4.171], [-3.93, 5.896, -4.171], [-3.93, 9.827, -4.171], [0.0, 1.965, -4.171], [0.0, 5.896, -4.171], [-5.896, 13.758, -2.731], [-9.826, 13.758, -2.731], [-1.965, 9.827, -2.731], [-5.896, 9.827, -2.731], [1.965, 5.896, -2.731], [-1.965, 5.896, -2.731], [-5.896, 11.792, -1.39], [-9.826, 11.792, -1.39], [-1.965, 7.862, -1.39], [-5.896, 7.862, -1.39], [1.965, 3.931, -1.39], [-1.965, 3.931, -1.39], [-7.861, 7.862, -0.048], [-7.861, 11.792, -0.048], [-3.93, 3.931, -0.048], [-3.93, 7.862, -0.048], [0.0, 0.0, -0.048], [0.0, 3.931, -0.048], [-7.861, 9.827, 1.39], [-7.861, 13.758, 1.39], [-3.93, 5.896, 1.39], [-3.93, 9.827, 1.39], [0.0, 1.965, 1.39], [0.0, 5.896, 1.39], [-5.896, 13.758, 2.83], [-9.826, 13.758, 2.83], [-1.965, 9.827, 2.83], [-5.896, 9.827, 2.83], [1.965, 5.896, 2.83], [-1.965, 5.896, 2.83], [-5.896, 11.792, 4.172], [-9.826, 11.792, 4.172], [-1.965, 7.862, 4.172], [-5.896, 7.862, 4.172], [1.965, 3.931, 4.172], [-1.965, 3.931, 4.172], [-7.861, 7.862, 5.513], [-7.861, 11.792, 5.513], [-3.93, 3.931, 5.513], [-3.93, 7.862, 5.513], [0.0, 0.0, 5.513], [0.0, 3.931, 5.513], [-7.888, 9.828, 6.954], [-7.878, 13.755, 6.968], [-3.923, 5.899, 6.933], [-3.944, 9.833, 6.949], [0.015, 1.959, 6.961], [0.024, 5.89, 6.947], [-1.949, 5.902, 8.35], [-5.889, 5.922, 8.352], [-5.922, 9.837, 8.374], [1.988, 5.875, 8.393], [-9.85, 9.834, 8.408], [-9.832, 13.736, 8.431], [-1.939, 7.88, 9.672], [-1.954, 3.939, 9.695], [-5.887, 7.872, 9.712], [-5.944, 11.793, 9.741], [1.978, 3.913, 9.778], [-9.852, 11.77, 9.818], [-3.953, 11.776, 11.012], [-3.88, 7.887, 11.013], [-3.915, 3.936, 11.017], [-0.019, 3.949, 11.063], [-7.877, 11.784, 11.157], [-7.885, 15.68, 11.198], [-3.872, 5.923, 12.459], [-3.882, 9.839, 12.5], [-0.005, 5.938, 12.504], [-7.838, 9.74, 12.531], [-0.037, 2.005, 12.56], [-7.895, 13.693, 12.746], [-5.826, 9.227, 13.877], [-5.796, 6.423, 13.866], [-1.948, 6.461, 13.909], [-2.0, 2.273, 14.014], [-5.812, 13.316, 14.053], [1.838, 1.974, 14.156], [-5.545, 7.844, 15.905], [-4.041, 5.264, 16.07], [2.394, 4.108, 16.13], [-0.777, 4.719, 16.143], [-3.556, 9.807, 16.109], [-6.796, 10.645, 16.125], [-10.066, 11.315, 16.186], [-2.074, 7.271, 16.15], [0.579, 2.009, 16.23], [-4.99, 12.721, 16.223], [-2.675, 2.762, 16.247], [-1.833, 9.56, 18.296], [-7.758, 15.56, 18.403], [-5.148, 10.258, 18.318], [0.814, 4.381, 18.417], [-8.429, 10.89, 18.381], [-2.447, 5.022, 18.4], [-7.093, 8.266, 18.253], [-3.838, 7.605, 18.258], [-9.663, 13.563, 18.382], [-6.551, 12.91, 18.35], [-0.481, 6.986, 18.376], [-1.124, 2.416, 18.418], [-3.476, 9.927, 20.478], [-4.126, 5.382, 20.519], [-6.772, 10.555, 20.528], [2.411, 4.056, 20.626], [-10.055, 11.229, 20.581], [-0.826, 4.713, 20.611], [-5.447, 7.959, 20.474], [-2.165, 7.352, 20.504], [-4.798, 12.506, 20.518], [0.446, 2.106, 20.649], [-8.098, 13.192, 20.587], [1.153, 6.671, 20.602], [-3.788, 7.682, 22.697], [-0.54, 7.062, 22.716], [-7.072, 8.285, 22.69], [-9.719, 13.489, 22.809], [-6.43, 12.821, 22.736], [-1.183, 2.407, 22.858], [-1.833, 9.651, 22.708], [-2.504, 5.108, 22.731], [-5.086, 10.226, 22.695], [-7.767, 15.461, 22.776], [-8.398, 10.851, 22.76], [0.783, 4.377, 22.872]]}, "structure_relaxed_in_r2scan": {"lattice_angstrom": [[3.93, 3.931, 0.0], [-11.791, 11.792, 0.0], [0.657, -1.507, 40.442]], "species": ["In", "In", "In", "In", "In", "Rh", "Rh", "In", "Rh", "Rh", "Rh", "Rh", "In", "In", "In", "In", "Rh", "Rh", "In", "In", "Rh", "Rh", "Ga", "Ga", "Rh", "Ga", "Ga", "Ga", "Ga", "As", "As", "As", "As", "As", "As", "Ga", "Ga", "Ga", "Ga", "Ga", "Ga", "P", "P", "P", "P", "P", "P", "Ga", "Ga", "Ga", "Ga", "Ga", "Ga", "As", "As", "As", "As", "As", "As", "Ga", "Ga", "Ga", "Ga", "Ga", "Ga", "P", "P", "P", "P", "P", "P", "Ga", "Ga", "Ga", "Ga", "Ga", "Ga", "As", "As", "As", "As", "As", "As", "Ga", "Ga", "Ga", "Ga", "Ga", "Ga", "P", "P", "P", "P", "P", "P", "Ga", "Ga", "Ga", "Ga", "Ga", "Ga", "As", "As", "As", "As", "As", "As", "Ga", "Ga", "Ga", "Ga", "Ga", "Ga", "P", "P", "P", "P", "P", "P", "Ga", "Ga", "Ga", "Ga", "Ga", "Ga", "As", "As", "As", "As", "As", "As", "Ga", "Ga", "Ga", "Ga", "Ga", "Ga", "Rh", "In", "In", "In", "In", "In", "In", "Rh", "Rh", "Rh", "Rh", "Rh", "Rh", "Rh", "Rh", "Rh", "Rh", "In", "In", "In", "In", "In", "In", "In", "In", "In", "In", "In", "In", "Rh", "Rh", "Rh", "Rh", "Rh", "Rh", "In", "In", "In", "In", "In", "In", "Rh", "Rh", "Rh", "Rh", "Rh", "Rh"], "cartesian_positions_angstrom": [[-4.83, 7.032, -15.541], [-10.648, 12.569, -15.511], [-4.083, 11.525, -15.538], [-1.494, 6.401, -15.465], [-7.396, 12.064, -15.515], [-6.035, 9.574, -15.617], [-3.651, 4.578, -15.575], [1.698, 5.304, -15.396], [-8.679, 14.517, -15.57], [-9.322, 10.052, -15.593], [-2.834, 8.961, -15.56], [-0.2, 3.234, -15.426], [-1.96, 4.004, -13.627], [-6.924, 14.28, -13.34], [-4.399, 9.4, -13.343], [-7.633, 9.874, -13.364], [-0.547, 0.776, -13.326], [-3.204, 6.71, -13.332], [1.378, 2.862, -13.247], [-1.303, 8.742, -13.196], [-6.31, 7.429, -13.208], [-5.7, 11.87, -13.2], [1.955, 5.962, -11.731], [-1.648, 6.125, -11.568], [-3.323, 4.177, -11.359], [-4.629, 7.533, -11.254], [-3.932, 11.675, -11.242], [-7.093, 11.814, -11.181], [0.052, 0.167, -11.042], [-4.008, 9.663, -9.818], [-7.85, 13.747, -9.789], [-7.828, 9.823, -9.805], [0.05, 2.242, -9.773], [0.134, 6.067, -9.875], [-4.04, 5.789, -9.676], [-9.801, 9.852, -8.329], [-9.826, 13.743, -8.292], [-5.901, 9.795, -8.294], [-2.087, 9.754, -8.275], [-1.972, 5.961, -8.319], [-1.798, 1.972, -8.233], [-5.889, 11.795, -6.976], [-9.826, 11.788, -6.952], [-1.976, 7.85, -6.907], [-5.914, 7.827, -6.956], [1.971, 3.924, -6.949], [-1.961, 3.969, -6.969], [-7.861, 7.862, -5.61], [-7.861, 11.792, -5.61], [-3.93, 3.931, -5.61], [-3.93, 7.862, -5.61], [0.0, 0.0, -5.61], [0.0, 3.931, -5.61], [-7.861, 9.827, -4.171], [-7.861, 13.758, -4.171], [-3.93, 5.896, -4.171], [-3.93, 9.827, -4.171], [0.0, 1.965, -4.171], [0.0, 5.896, -4.171], [-5.896, 13.758, -2.731], [-9.826, 13.758, -2.731], [-1.965, 9.827, -2.731], [-5.896, 9.827, -2.731], [1.965, 5.896, -2.731], [-1.965, 5.896, -2.731], [-5.896, 11.792, -1.39], [-9.826, 11.792, -1.39], [-1.965, 7.862, -1.39], [-5.896, 7.862, -1.39], [1.965, 3.931, -1.39], [-1.965, 3.931, -1.39], [-7.861, 7.862, -0.048], [-7.861, 11.792, -0.048], [-3.93, 3.931, -0.048], [-3.93, 7.862, -0.048], [0.0, 0.0, -0.048], [0.0, 3.931, -0.048], [-7.861, 9.827, 1.39], [-7.861, 13.758, 1.39], [-3.93, 5.896, 1.39], [-3.93, 9.827, 1.39], [0.0, 1.965, 1.39], [0.0, 5.896, 1.39], [-5.896, 13.758, 2.83], [-9.826, 13.758, 2.83], [-1.965, 9.827, 2.83], [-5.896, 9.827, 2.83], [1.965, 5.896, 2.83], [-1.965, 5.896, 2.83], [-5.896, 11.792, 4.172], [-9.826, 11.792, 4.172], [-1.965, 7.862, 4.172], [-5.896, 7.862, 4.172], [1.965, 3.931, 4.172], [-1.965, 3.931, 4.172], [-7.861, 7.862, 5.513], [-7.861, 11.792, 5.513], [-3.93, 3.931, 5.513], [-3.93, 7.862, 5.513], [0.0, 0.0, 5.513], [0.0, 3.931, 5.513], [-7.883, 9.827, 6.956], [-7.876, 13.754, 6.965], [-3.927, 5.898, 6.938], [-3.943, 9.831, 6.952], [0.012, 1.959, 6.956], [0.018, 5.892, 6.948], [-1.956, 5.895, 8.361], [-5.894, 5.912, 8.366], [-5.918, 9.834, 8.387], [1.982, 5.869, 8.393], [-9.846, 9.83, 8.411], [-9.834, 13.73, 8.428], [-1.948, 7.869, 9.685], [-1.958, 3.93, 9.694], [-5.893, 7.866, 9.716], [-5.941, 11.792, 9.741], [1.973, 3.908, 9.758], [-9.851, 11.766, 9.802], [-3.955, 11.783, 11.026], [-3.897, 7.872, 11.028], [-3.915, 3.921, 11.02], [-0.016, 3.924, 11.046], [-7.882, 11.779, 11.148], [-7.89, 15.674, 11.17], [-3.873, 5.899, 12.475], [-3.896, 9.83, 12.499], [-0.008, 5.911, 12.495], [-7.846, 9.753, 12.543], [-0.042, 1.988, 12.532], [-7.907, 13.697, 12.709], [-5.836, 9.253, 13.918], [-5.814, 6.381, 13.88], [-1.939, 6.476, 13.917], [-1.998, 2.253, 14.007], [-5.85, 13.316, 14.05], [1.824, 1.963, 14.146], [-5.542, 7.785, 15.922], [-4.005, 5.273, 16.087], [2.416, 4.109, 16.148], [-0.735, 4.734, 16.153], [-3.559, 9.771, 16.124], [-6.831, 10.676, 16.129], [-10.069, 11.348, 16.183], [-2.034, 7.27, 16.176], [0.58, 2.037, 16.248], [-5.039, 12.742, 16.246], [-2.624, 2.786, 16.259], [-1.806, 9.566, 18.296], [-7.769, 15.58, 18.428], [-5.176, 10.244, 18.307], [0.831, 4.416, 18.445], [-8.462, 10.878, 18.384], [-2.379, 5.047, 18.425], [-7.12, 8.267, 18.207], [-3.825, 7.61, 18.236], [-9.666, 13.568, 18.385], [-6.599, 12.923, 18.347], [-0.421, 7.007, 18.371], [-1.089, 2.43, 18.425], [-3.48, 9.937, 20.436], [-4.106, 5.402, 20.499], [-6.781, 10.55, 20.496], [2.418, 4.066, 20.64], [-10.061, 11.222, 20.569], [-0.797, 4.735, 20.634], [-5.457, 7.968, 20.429], [-2.141, 7.376, 20.46], [-4.809, 12.491, 20.484], [0.443, 2.136, 20.671], [-8.125, 13.19, 20.588], [1.201, 6.687, 20.61], [-3.785, 7.704, 22.634], [-0.548, 7.09, 22.664], [-7.069, 8.293, 22.642], [-9.724, 13.47, 22.798], [-6.415, 12.807, 22.685], [-1.18, 2.419, 22.903], [-1.841, 9.678, 22.667], [-2.509, 5.157, 22.71], [-5.08, 10.224, 22.655], [-7.753, 15.425, 22.75], [-8.385, 10.834, 22.719], [0.796, 4.402, 22.889]]}}, {"contact_face": "(110)", "contact_strains_percent": [6.2, 0.2], "area_angstrom2": 92.7, "formula": "As30Ga60In36P24Rh35", "electron_barrier_eV": 1.22, "hole_barrier_eV": 0.59, "interface_energy_J_per_m2": 0.91, "k_mesh": [4, 2, 1], "largest_force_eV_per_angstrom": 0.071, "relaxation_settled": true, "thickest_mixed_layer_angstrom": 0.0, "contact_atoms": 71, "contact_atoms_over_3.6_angstrom_from_the_semiconductors": 49, "structure_from_the_learned_potential": {"lattice_angstrom": [[0.0, 7.861, 0.0], [-11.791, 0.0, 0.0], [-4.931, -1.964, 40.644]], "species": ["In", "In", "In", "In", "Rh", "Rh", "Rh", "Rh", "Rh", "In", "In", "Rh", "Rh", "Rh", "Rh", "In", "In", "In", "In", "In", "In", "Rh", "Rh", "Ga", "Ga", "Ga", "Ga", "Ga", "Ga", "As", "As", "As", "As", "As", "As", "Ga", "Ga", "Ga", "Ga", "Ga", "Ga", "P", "P", "P", "P", "P", "P", "Ga", "Ga", "Ga", "Ga", "Ga", "Ga", "As", "As", "As", "As", "As", "As", "Ga", "Ga", "Ga", "Ga", "Ga", "Ga", "P", "P", "P", "P", "P", "P", "Ga", "Ga", "Ga", "Ga", "Ga", "Ga", "As", "As", "As", "As", "As", "As", "Ga", "Ga", "Ga", "Ga", "Ga", "Ga", "P", "P", "P", "P", "P", "P", "Ga", "Ga", "Ga", "Ga", "Ga", "Ga", "As", "As", "As", "As", "As", "As", "Ga", "Ga", "Ga", "Ga", "Ga", "Ga", "P", "P", "P", "P", "P", "P", "Ga", "Ga", "Ga", "Ga", "Ga", "Ga", "As", "As", "As", "As", "As", "As", "Ga", "Ga", "Ga", "Ga", "Ga", "Ga", "Rh", "Rh", "In", "In", "In", "In", "In", "Rh", "Rh", "In", "Rh", "Rh", "Rh", "Rh", "In", "In", "Rh", "Rh", "Rh", "Rh", "In", "In", "In", "In", "In", "In", "In", "In", "In", "In", "Rh", "Rh", "Rh", "Rh", "Rh", "Rh", "In", "In", "In", "In", "In", "In", "Rh", "Rh", "Rh", "Rh", "Rh", "Rh"], "cartesian_positions_angstrom": [[-6.84, 4.595, -15.696], [-4.943, 7.189, -15.697], [-2.927, 1.993, -15.578], [-8.852, 1.933, -15.573], [-7.884, 7.216, -15.656], [-3.889, 4.566, -15.659], [-9.846, 4.579, -15.599], [-5.89, 1.963, -15.646], [-1.931, 7.218, -15.604], [-10.848, 7.202, -15.426], [-0.929, 4.59, -15.425], [-11.782, 1.964, -15.434], [-5.888, 5.892, -13.549], [-7.735, 3.336, -13.493], [-4.048, 0.592, -13.495], [-8.722, 5.846, -13.43], [-3.054, 5.946, -13.435], [-6.799, 0.664, -13.349], [-4.984, 3.26, -13.352], [-10.548, 3.173, -13.245], [-1.233, 0.759, -13.248], [-2.195, 3.426, -13.192], [-9.586, 0.504, -13.194], [-0.477, 3.839, -11.32], [-11.31, 0.073, -11.321], [-7.784, 3.889, -11.193], [-4.005, 0.035, -11.196], [-8.482, 0.093, -11.066], [-3.317, 3.831, -11.07], [-11.791, 5.888, -9.951], [-7.886, 5.912, -9.802], [-3.903, 5.873, -9.802], [-11.792, 1.958, -9.758], [-7.873, 1.991, -9.658], [-3.92, 1.934, -9.659], [-9.885, 5.853, -8.364], [-1.904, 5.935, -8.366], [-5.896, 5.894, -8.342], [-9.879, 2.019, -8.259], [-1.913, 1.908, -8.259], [-5.896, 1.963, -8.243], [-9.84, 7.845, -6.993], [-9.836, 3.96, -6.933], [-5.888, 7.838, -6.958], [-5.902, 3.95, -6.959], [-1.955, 7.826, -6.934], [-1.95, 3.942, -6.993], [-7.861, 7.862, -5.61], [-7.861, 3.931, -5.61], [-3.93, 7.862, -5.61], [-3.93, 3.931, -5.61], [0.0, 0.0, -5.61], [0.0, 3.931, -5.61], [-7.861, 1.965, -4.171], [-7.861, 5.896, -4.171], [-3.93, 1.965, -4.171], [-3.93, 5.896, -4.171], [-11.791, 1.965, -4.171], [-11.791, 5.896, -4.171], [-9.826, 1.965, -2.731], [-9.826, 5.896, -2.731], [-5.896, 1.965, -2.731], [-5.896, 5.896, -2.731], [-1.965, 1.965, -2.731], [-1.965, 5.896, -2.731], [-9.826, 7.862, -1.39], [-9.826, 3.931, -1.39], [-5.896, 7.862, -1.39], [-5.896, 3.931, -1.39], [-1.965, 7.862, -1.39], [-1.965, 3.931, -1.39], [-7.861, 7.862, -0.048], [-7.861, 3.931, -0.048], [-3.93, 7.862, -0.048], [-3.93, 3.931, -0.048], [0.0, 0.0, -0.048], [0.0, 3.931, -0.048], [-7.861, 1.965, 1.39], [-7.861, 5.896, 1.39], [-3.93, 1.965, 1.39], [-3.93, 5.896, 1.39], [-11.791, 1.965, 1.39], [-11.791, 5.896, 1.39], [-9.826, 1.965, 2.83], [-9.826, 5.896, 2.83], [-5.896, 1.965, 2.83], [-5.896, 5.896, 2.83], [-1.965, 1.965, 2.83], [-1.965, 5.896, 2.83], [-9.826, 7.862, 4.172], [-9.826, 3.931, 4.172], [-5.896, 7.862, 4.172], [-5.896, 3.931, 4.172], [-1.965, 7.862, 4.172], [-1.965, 3.931, 4.172], [-7.861, 7.862, 5.513], [-7.861, 3.931, 5.513], [-3.93, 7.862, 5.513], [-3.93, 3.931, 5.513], [0.0, 0.0, 5.513], [0.0, 3.931, 5.513], [-7.851, 1.964, 6.953], [-7.872, 5.896, 6.952], [-3.951, 1.973, 6.952], [-3.938, 5.888, 6.956], [-11.784, 1.972, 6.956], [-11.771, 5.887, 6.952], [-1.98, 1.986, 8.361], [-1.951, 5.876, 8.361], [-5.916, 5.89, 8.388], [-9.806, 1.973, 8.391], [-5.904, 1.966, 8.416], [-9.818, 5.897, 8.417], [-1.966, 7.861, 9.661], [-5.889, 7.841, 9.741], [-9.833, 0.02, 9.743], [-1.965, 3.93, 9.739], [-5.951, 3.943, 9.774], [-9.773, 3.92, 9.776], [-0.054, 0.074, 11.034], [-3.877, 7.791, 11.033], [-3.965, 3.965, 11.053], [-11.758, 3.902, 11.057], [-7.86, 7.865, 11.078], [-7.861, 3.933, 11.252], [-11.797, 5.93, 12.406], [-3.926, 1.936, 12.402], [-3.937, 5.871, 12.587], [-11.788, 1.99, 12.591], [-7.832, 1.876, 12.663], [-7.888, 5.99, 12.662], [-9.987, 6.604, 13.862], [-5.733, 1.262, 13.862], [-1.871, 5.693, 13.934], [-2.064, 2.165, 13.934], [-9.838, 1.623, 14.147], [-5.885, 6.248, 14.146], [-5.202, 0.087, 15.958], [-10.507, 7.782, 15.957], [-1.986, 7.853, 16.084], [-9.748, 5.138, 16.199], [-5.97, 2.734, 16.195], [-3.946, 5.181, 16.204], [-11.787, 2.672, 16.204], [-1.185, 5.242, 16.192], [-2.769, 2.602, 16.191], [-7.855, 7.87, 16.238], [-8.99, 2.565, 16.287], [-6.724, 5.308, 16.291], [-0.972, 1.257, 18.394], [-2.991, 6.585, 18.407], [-11.781, 6.562, 18.307], [-3.965, 1.294, 18.322], [-6.884, 1.353, 18.462], [-8.816, 6.53, 18.454], [-10.898, 3.966, 18.455], [-4.845, 3.898, 18.476], [-7.852, 3.94, 18.424], [-9.871, 1.278, 18.427], [-5.854, 6.596, 18.438], [-1.986, 3.919, 18.452], [-3.939, 5.245, 20.66], [-9.829, 5.251, 20.617], [-5.882, 2.634, 20.664], [-1.996, 7.846, 20.61], [-11.834, 2.594, 20.615], [-7.845, 7.881, 20.637], [-2.974, 2.59, 20.641], [-8.854, 2.637, 20.612], [-4.901, 7.884, 20.651], [-1.004, 5.245, 20.614], [-10.84, 7.836, 20.601], [-6.853, 5.256, 20.641], [-2.008, 3.923, 22.833], [-7.842, 3.94, 22.835], [-3.961, 1.297, 22.892], [-11.819, 6.55, 22.808], [-9.832, 1.305, 22.797], [-5.877, 6.575, 22.883], [-1.02, 1.282, 22.812], [-6.852, 1.324, 22.868], [-2.982, 6.544, 22.863], [-10.82, 3.923, 22.77], [-8.837, 6.577, 22.813], [-4.924, 3.939, 22.919]]}, "structure_relaxed_in_r2scan": {"lattice_angstrom": [[0.0, 7.861, 0.0], [-11.791, 0.0, 0.0], [-4.931, -1.965, 40.615]], "species": ["In", "In", "In", "In", "Rh", "Rh", "Rh", "Rh", "Rh", "In", "In", "Rh", "Rh", "Rh", "Rh", "In", "In", "In", "In", "In", "In", "Rh", "Rh", "Ga", "Ga", "Ga", "Ga", "Ga", "Ga", "As", "As", "As", "As", "As", "As", "Ga", "Ga", "Ga", "Ga", "Ga", "Ga", "P", "P", "P", "P", "P", "P", "Ga", "Ga", "Ga", "Ga", "Ga", "Ga", "As", "As", "As", "As", "As", "As", "Ga", "Ga", "Ga", "Ga", "Ga", "Ga", "P", "P", "P", "P", "P", "P", "Ga", "Ga", "Ga", "Ga", "Ga", "Ga", "As", "As", "As", "As", "As", "As", "Ga", "Ga", "Ga", "Ga", "Ga", "Ga", "P", "P", "P", "P", "P", "P", "Ga", "Ga", "Ga", "Ga", "Ga", "Ga", "As", "As", "As", "As", "As", "As", "Ga", "Ga", "Ga", "Ga", "Ga", "Ga", "P", "P", "P", "P", "P", "P", "Ga", "Ga", "Ga", "Ga", "Ga", "Ga", "As", "As", "As", "As", "As", "As", "Ga", "Ga", "Ga", "Ga", "Ga", "Ga", "Rh", "Rh", "In", "In", "In", "In", "In", "Rh", "Rh", "In", "Rh", "Rh", "Rh", "Rh", "In", "In", "Rh", "Rh", "Rh", "Rh", "In", "In", "In", "In", "In", "In", "In", "In", "In", "In", "Rh", "Rh", "Rh", "Rh", "Rh", "Rh", "In", "In", "In", "In", "In", "In", "Rh", "Rh", "Rh", "Rh", "Rh", "Rh"], "cartesian_positions_angstrom": [[-6.845, 4.592, -15.71], [-4.937, 7.189, -15.708], [-2.922, 1.977, -15.56], [-8.858, 1.946, -15.552], [-7.874, 7.222, -15.669], [-3.899, 4.557, -15.676], [-9.85, 4.591, -15.602], [-5.889, 1.963, -15.666], [-1.93, 7.205, -15.609], [-10.87, 7.202, -15.377], [-0.905, 4.591, -15.374], [-11.784, 1.962, -15.422], [-5.89, 5.889, -13.595], [-7.712, 3.348, -13.51], [-4.069, 0.578, -13.514], [-8.702, 5.834, -13.424], [-3.074, 5.955, -13.433], [-6.774, 0.664, -13.339], [-5.007, 3.259, -13.344], [-10.495, 3.13, -13.172], [-1.282, 0.794, -13.18], [-2.296, 3.426, -13.262], [-9.485, 0.501, -13.264], [-0.449, 3.836, -11.32], [-11.331, 0.09, -11.318], [-7.774, 3.878, -11.192], [-4.006, 0.047, -11.195], [-8.589, 0.081, -11.04], [-3.198, 3.848, -11.042], [-11.79, 5.894, -9.938], [-7.892, 5.906, -9.795], [-3.897, 5.883, -9.796], [-11.789, 1.963, -9.739], [-7.875, 1.979, -9.663], [-3.914, 1.948, -9.666], [-9.888, 5.845, -8.359], [-1.901, 5.944, -8.359], [-5.894, 5.894, -8.344], [-9.876, 2.014, -8.25], [-1.914, 1.914, -8.252], [-5.894, 1.964, -8.243], [-9.84, 7.841, -6.986], [-9.831, 3.956, -6.921], [-5.891, 7.84, -6.957], [-5.9, 3.95, -6.957], [-1.961, 7.834, -6.922], [-1.951, 3.949, -6.987], [-7.861, 7.862, -5.61], [-7.861, 3.931, -5.61], [-3.93, 7.862, -5.61], [-3.93, 3.931, -5.61], [0.0, 0.0, -5.61], [0.0, 3.931, -5.61], [-7.861, 1.965, -4.171], [-7.861, 5.896, -4.171], [-3.93, 1.965, -4.171], [-3.93, 5.896, -4.171], [-11.791, 1.965, -4.171], [-11.791, 5.896, -4.171], [-9.826, 1.965, -2.731], [-9.826, 5.896, -2.731], [-5.896, 1.965, -2.731], [-5.896, 5.896, -2.731], [-1.965, 1.965, -2.731], [-1.965, 5.896, -2.731], [-9.826, 7.862, -1.39], [-9.826, 3.931, -1.39], [-5.896, 7.862, -1.39], [-5.896, 3.931, -1.39], [-1.965, 7.862, -1.39], [-1.965, 3.931, -1.39], [-7.861, 7.862, -0.048], [-7.861, 3.931, -0.048], [-3.93, 7.862, -0.048], [-3.93, 3.931, -0.048], [0.0, 0.0, -0.048], [0.0, 3.931, -0.048], [-7.861, 1.965, 1.39], [-7.861, 5.896, 1.39], [-3.93, 1.965, 1.39], [-3.93, 5.896, 1.39], [-11.791, 1.965, 1.39], [-11.791, 5.896, 1.39], [-9.826, 1.965, 2.83], [-9.826, 5.896, 2.83], [-5.896, 1.965, 2.83], [-5.896, 5.896, 2.83], [-1.965, 1.965, 2.83], [-1.965, 5.896, 2.83], [-9.826, 7.862, 4.172], [-9.826, 3.931, 4.172], [-5.896, 7.862, 4.172], [-5.896, 3.931, 4.172], [-1.965, 7.862, 4.172], [-1.965, 3.931, 4.172], [-7.861, 7.862, 5.513], [-7.861, 3.931, 5.513], [-3.93, 7.862, 5.513], [-3.93, 3.931, 5.513], [0.0, 0.0, 5.513], [0.0, 3.931, 5.513], [-7.849, 1.965, 6.953], [-7.871, 5.897, 6.953], [-3.946, 1.973, 6.951], [-3.934, 5.89, 6.956], [-11.785, 1.972, 6.957], [-11.774, 5.889, 6.951], [-1.979, 1.984, 8.374], [-1.949, 5.88, 8.374], [-5.911, 5.888, 8.392], [-9.809, 1.976, 8.393], [-5.896, 1.97, 8.418], [-9.823, 5.894, 8.419], [-1.962, 7.863, 9.682], [-5.88, 7.844, 9.73], [-9.838, 0.02, 9.731], [-1.963, 3.932, 9.739], [-5.939, 3.942, 9.771], [-9.779, 3.922, 9.773], [-0.04, 0.07, 11.05], [-3.885, 7.795, 11.046], [-3.956, 3.97, 11.055], [-11.763, 3.895, 11.059], [-7.859, 7.865, 11.045], [-7.858, 3.933, 11.234], [-11.786, 5.919, 12.411], [-3.928, 1.946, 12.407], [-3.941, 5.873, 12.604], [-11.774, 1.993, 12.609], [-7.848, 1.877, 12.618], [-7.863, 5.99, 12.615], [-9.946, 6.603, 13.848], [-5.76, 1.253, 13.845], [-1.856, 5.751, 13.958], [-2.07, 2.116, 13.961], [-9.802, 1.659, 14.165], [-5.906, 6.224, 14.158], [-5.236, 0.111, 15.966], [-10.464, 7.768, 15.951], [-1.996, 7.846, 16.087], [-9.715, 5.134, 16.207], [-6.012, 2.74, 16.199], [-3.956, 5.15, 16.199], [-11.786, 2.688, 16.209], [-1.216, 5.246, 16.239], [-2.762, 2.582, 16.236], [-7.854, 7.877, 16.243], [-9.002, 2.576, 16.332], [-6.711, 5.312, 16.323], [-0.974, 1.243, 18.408], [-3.009, 6.582, 18.423], [-11.766, 6.564, 18.282], [-3.979, 1.287, 18.309], [-6.88, 1.36, 18.48], [-8.812, 6.536, 18.47], [-10.905, 3.97, 18.477], [-4.842, 3.89, 18.495], [-7.846, 3.947, 18.434], [-9.883, 1.271, 18.429], [-5.845, 6.602, 18.438], [-1.99, 3.911, 18.462], [-3.939, 5.242, 20.665], [-9.825, 5.254, 20.615], [-5.877, 2.634, 20.67], [-2.002, 7.84, 20.604], [-11.843, 2.588, 20.616], [-7.836, 7.886, 20.641], [-2.986, 2.586, 20.642], [-8.857, 2.632, 20.604], [-4.897, 7.883, 20.644], [-1.001, 5.24, 20.607], [-10.851, 7.832, 20.59], [-6.844, 5.268, 20.644], [-2.014, 3.921, 22.819], [-7.835, 3.937, 22.818], [-3.962, 1.29, 22.891], [-11.826, 6.546, 22.789], [-9.829, 1.302, 22.775], [-5.869, 6.579, 22.881], [-1.027, 1.267, 22.802], [-6.84, 1.326, 22.864], [-2.984, 6.538, 22.859], [-10.814, 3.919, 22.748], [-8.839, 6.587, 22.798], [-4.928, 3.938, 22.912]]}}], "notes_on_the_results": {"notes": ["in cell 2 the two interfaces together are rich in the semiconductor's anions, as the search could choose among a face's endings and add atoms; a real contact with fewer to draw on could have another barrier", "the search could add or remove atoms at the chemical potentials given, as if from a reservoir, and the interface energy includes what that gained; had the two crystals been their only source, with pure elements left over or the alloy's proportions shifted, the same cells would give 1.14 J/m², or less if those elements reacted in turn", "along (001) this ordered alloy is a stack of pure planes, and the search tried only three of each face's four endings, so which parent compound's layer meets the contact, and a surplus of up to a plane, may come from that limit or from only a slight preference"]}, "run_times": ["structure search with the learned potential PET-MAD, 4 runs (159 to 185 atoms): 764 to 963 s each on 16 vCPUs (AMD EPYC).", "r²SCAN relaxation in our DFT code, 4 runs (159 to 185 atoms): 272 to 414 s each on 16 vCPUs (AMD EPYC, Intel Xeon).", "r²SCAN single point in our DFT code (181 atoms): 197 s on 60 vCPUs (AMD EPYC).", "r²SCAN single point in our DFT code, 3 runs (159 to 185 atoms): 154 to 273 s each on 60 vCPUs (AMD EPYC, Intel Xeon)."]}